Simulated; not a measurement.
{"series": "Monolayers of SnS's type, with X and Se above, Sn and Te below", "what_changes": "the element X", "about": "These values are gathered from the members' own records, and the series may have further members that aren't given here. A pair of members is compared in the methods that have both. The methods disagree on it if two put it in opposite orders, each by more than any stated margin, and it's otherwise too close to tell if one is within that margin. Signs are counted likewise. A percentage is null where the mean size is within the margin. Agreement between methods doesn't show that they're right.", "quantities": [{"quantity": "the size of the polarisation along x, in pC/m", "methods_and_checks": ["Plane-wave PAW DFT in VASP, for free-standing layers with static nuclei, each in its method's own structure. Any values in HSE06 or the RPA are instead single points on the r²SCAN+rVV10 structures. Each layer's type of structure is assumed, and it may never have been made in that form. The layer has two puckered planes, in a rectangular cell of 4 atoms. Its polar shift is the metals' along x (armchair), against the chalcogens that they face across the layer. The barrier is the top of the path over the polar form, with that form's lattice held. A free lattice could instead turn its polar axis by way of the form with the shift along the diagonal, which lies far lower. Polarisations, energies and gaps weren't checked against measurements. r²SCAN+rVV10's polar displacements are 21% off those measured in bulk crystals."], "members": [{"member": "SnGeSeTe (Ge and Se above, Sn and Te below)", "note": "In r²SCAN+rVV10, r²SCAN, PBEsol and LDA another form lies lower. Its own record lists a doubt.", "r²SCAN+rVV10": 394.0, "r²SCAN": 424.0, "PBEsol": 304.0, "LDA": 309.0, "HSE06": 389.0}, {"member": "SnSiSeTe (Si and Se above, Sn and Te below)", "note": "In r²SCAN+rVV10, r²SCAN, PBEsol and LDA another form lies lower. Its own record lists a doubt.", "r²SCAN+rVV10": 481.0, "r²SCAN": 496.0, "PBEsol": 368.0, "LDA": 366.0, "HSE06": 478.0}, {"member": "Sn₂SeTe (Sn and Se above, Sn and Te below)", "note": "In PBEsol and LDA its energies are single points with 20×20 k-points, which is finer than in most cases.", "r²SCAN+rVV10": 291.0, "r²SCAN": 323.0, "PBEsol": 172.0, "LDA": 171.0, "HSE06": 286.0}], "agreement": {"margin": 2.0, "all methods": {"on_each_member's_sign": {"agree": 3, "disagree": 0}, "on_each_pair's_order": {"agree": 3, "disagree": 0}}, "r²SCAN against r²SCAN+rVV10": {"on_each_member's_sign": {"agree": 3, "disagree": 0}, "on_each_pair's_order": {"agree": 3, "disagree": 0}, "mean_difference": 25.7, "mean_absolute_difference_as_percent_of_the_mean_size": 6.6, "mean_absolute_difference_in_changes_between_members_as_percent_of_their_mean_size": 8.9}, "PBEsol against r²SCAN+rVV10": {"on_each_member's_sign": {"agree": 3, "disagree": 0}, "on_each_pair's_order": {"agree": 3, "disagree": 0}, "mean_difference": -107.0, "mean_absolute_difference_as_percent_of_the_mean_size": 27.6, "mean_absolute_difference_in_changes_between_members_as_percent_of_their_mean_size": 15.3}, "LDA against r²SCAN+rVV10": {"on_each_member's_sign": {"agree": 3, "disagree": 0}, "on_each_pair's_order": {"agree": 3, "disagree": 0}, "mean_difference": -107.0, "mean_absolute_difference_as_percent_of_the_mean_size": 27.4, "mean_absolute_difference_in_changes_between_members_as_percent_of_their_mean_size": 18.4}, "HSE06 against r²SCAN+rVV10": {"on_each_member's_sign": {"agree": 3, "disagree": 0}, "on_each_pair's_order": {"agree": 3, "disagree": 0}, "mean_difference": -4.33, "mean_absolute_difference_as_percent_of_the_mean_size": 1.1, "mean_absolute_difference_in_changes_between_members_as_percent_of_their_mean_size": 1.1}}}, {"quantity": "the barrier to uniform reversal with the lattice held, in meV per cell", "methods_and_checks": ["Plane-wave PAW DFT in VASP, for free-standing layers with static nuclei, each in its method's own structure. Any values in HSE06 or the RPA are instead single points on the r²SCAN+rVV10 structures. Each layer's type of structure is assumed, and it may never have been made in that form. The layer has two puckered planes, in a rectangular cell of 4 atoms. Its polar shift is the metals' along x (armchair), against the chalcogens that they face across the layer. The barrier is the top of the path over the polar form, with that form's lattice held. A free lattice could instead turn its polar axis by way of the form with the shift along the diagonal, which lies far lower. Polarisations, energies and gaps weren't checked against measurements. r²SCAN+rVV10's polar displacements are 21% off those measured in bulk crystals."], "members": [{"member": "SnGeSeTe (Ge and Se above, Sn and Te below)", "note": "In r²SCAN+rVV10, r²SCAN, PBEsol and LDA another form lies lower. Its own record lists a doubt.", "r²SCAN+rVV10": 340.57, "r²SCAN": 477.91, "PBEsol": 120.11, "LDA": 106.64, "HSE06": 345.97}, {"member": "SnSiSeTe (Si and Se above, Sn and Te below)", "note": "In r²SCAN+rVV10, r²SCAN, PBEsol and LDA another form lies lower. Its own record lists a doubt.", "r²SCAN+rVV10": 706.39, "r²SCAN": 819.7, "PBEsol": 247.52, "LDA": 213.24, "HSE06": 757.37}, {"member": "Sn₂SeTe (Sn and Se above, Sn and Te below)", "note": "In PBEsol and LDA its energies are single points with 20×20 k-points, which is finer than in most cases.", "r²SCAN+rVV10": 71.33, "r²SCAN": 118.81, "PBEsol": 6.84, "LDA": 5.47, "HSE06": 70.32}], "agreement": {"margin": 0.5, "all methods": {"on_each_member's_sign": {"agree": 3, "disagree": 0}, "on_each_pair's_order": {"agree": 3, "disagree": 0}}, "r²SCAN against r²SCAN+rVV10": {"on_each_member's_sign": {"agree": 3, "disagree": 0}, "on_each_pair's_order": {"agree": 3, "disagree": 0}, "mean_difference": 99.4, "mean_absolute_difference_as_percent_of_the_mean_size": 26.7, "mean_absolute_difference_in_changes_between_members_as_percent_of_their_mean_size": 14.1}, "PBEsol against r²SCAN+rVV10": {"on_each_member's_sign": {"agree": 3, "disagree": 0}, "on_each_pair's_order": {"agree": 3, "disagree": 0}, "mean_difference": -248.0, "mean_absolute_difference_as_percent_of_the_mean_size": 66.5, "mean_absolute_difference_in_changes_between_members_as_percent_of_their_mean_size": 62.1}, "LDA against r²SCAN+rVV10": {"on_each_member's_sign": {"agree": 3, "disagree": 0}, "on_each_pair's_order": {"agree": 3, "disagree": 0}, "mean_difference": -264.0, "mean_absolute_difference_as_percent_of_the_mean_size": 70.9, "mean_absolute_difference_in_changes_between_members_as_percent_of_their_mean_size": 67.3}, "HSE06 against r²SCAN+rVV10": {"on_each_member's_sign": {"agree": 3, "disagree": 0}, "on_each_pair's_order": {"agree": 3, "disagree": 0}, "mean_difference": 18.5, "mean_absolute_difference_as_percent_of_the_mean_size": 5.1, "mean_absolute_difference_in_changes_between_members_as_percent_of_their_mean_size": 8.2}}}, {"quantity": "the energy with no polar shift over the polar form's, on that form's lattice, in meV per cell", "methods_and_checks": ["Plane-wave PAW DFT in VASP, for free-standing layers with static nuclei, each in its method's own structure. Any values in HSE06 or the RPA are instead single points on the r²SCAN+rVV10 structures. Each layer's type of structure is assumed, and it may never have been made in that form. The layer has two puckered planes, in a rectangular cell of 4 atoms. Its polar shift is the metals' along x (armchair), against the chalcogens that they face across the layer. The barrier is the top of the path over the polar form, with that form's lattice held. A free lattice could instead turn its polar axis by way of the form with the shift along the diagonal, which lies far lower. Polarisations, energies and gaps weren't checked against measurements. r²SCAN+rVV10's polar displacements are 21% off those measured in bulk crystals."], "members": [{"member": "SnGeSeTe (Ge and Se above, Sn and Te below)", "note": "In r²SCAN+rVV10, r²SCAN, PBEsol and LDA another form lies lower. Its own record lists a doubt.", "r²SCAN+rVV10": 441.7, "r²SCAN": 591.86, "PBEsol": 183.54, "LDA": 166.05, "HSE06": 437.54}, {"member": "SnSiSeTe (Si and Se above, Sn and Te below)", "note": "In r²SCAN+rVV10, r²SCAN, PBEsol and LDA another form lies lower. Its own record lists a doubt.", "r²SCAN+rVV10": 876.47, "r²SCAN": 1052.34, "PBEsol": 353.72, "LDA": 308.45, "HSE06": 928.56}, {"member": "Sn₂SeTe (Sn and Se above, Sn and Te below)", "note": "In PBEsol and LDA its energies are single points with 20×20 k-points, which is finer than in most cases.", "r²SCAN+rVV10": 101.63, "r²SCAN": 157.49, "PBEsol": 12.83, "LDA": 10.33, "HSE06": 97.79}], "agreement": {"margin": 0.5, "all methods": {"on_each_member's_sign": {"agree": 3, "disagree": 0}, "on_each_pair's_order": {"agree": 3, "disagree": 0}}, "r²SCAN against r²SCAN+rVV10": {"on_each_member's_sign": {"agree": 3, "disagree": 0}, "on_each_pair's_order": {"agree": 3, "disagree": 0}, "mean_difference": 127.0, "mean_absolute_difference_as_percent_of_the_mean_size": 26.9, "mean_absolute_difference_in_changes_between_members_as_percent_of_their_mean_size": 15.5}, "PBEsol against r²SCAN+rVV10": {"on_each_member's_sign": {"agree": 3, "disagree": 0}, "on_each_pair's_order": {"agree": 3, "disagree": 0}, "mean_difference": -290.0, "mean_absolute_difference_as_percent_of_the_mean_size": 61.3, "mean_absolute_difference_in_changes_between_members_as_percent_of_their_mean_size": 56.0}, "LDA against r²SCAN+rVV10": {"on_each_member's_sign": {"agree": 3, "disagree": 0}, "on_each_pair's_order": {"agree": 3, "disagree": 0}, "mean_difference": -312.0, "mean_absolute_difference_as_percent_of_the_mean_size": 65.9, "mean_absolute_difference_in_changes_between_members_as_percent_of_their_mean_size": 61.5}, "HSE06 against r²SCAN+rVV10": {"on_each_member's_sign": {"agree": 3, "disagree": 0}, "on_each_pair's_order": {"agree": 3, "disagree": 0}, "mean_difference": 14.7, "mean_absolute_difference_as_percent_of_the_mean_size": 4.2, "mean_absolute_difference_in_changes_between_members_as_percent_of_their_mean_size": 7.3}}}, {"quantity": "the polar shift along x, in Å", "methods_and_checks": ["Plane-wave PAW DFT in VASP, for free-standing layers with static nuclei, each in its method's own structure. Any values in HSE06 or the RPA are instead single points on the r²SCAN+rVV10 structures. Each layer's type of structure is assumed, and it may never have been made in that form. The layer has two puckered planes, in a rectangular cell of 4 atoms. Its polar shift is the metals' along x (armchair), against the chalcogens that they face across the layer. The barrier is the top of the path over the polar form, with that form's lattice held. A free lattice could instead turn its polar axis by way of the form with the shift along the diagonal, which lies far lower. Polarisations, energies and gaps weren't checked against measurements. r²SCAN+rVV10's polar displacements are 21% off those measured in bulk crystals."], "members": [{"member": "SnGeSeTe (Ge and Se above, Sn and Te below)", "note": "In r²SCAN+rVV10, r²SCAN, PBEsol and LDA another form lies lower. Its own record lists a doubt.", "r²SCAN+rVV10": 0.508, "r²SCAN": 0.59, "PBEsol": 0.358, "LDA": 0.344}, {"member": "SnSiSeTe (Si and Se above, Sn and Te below)", "note": "In r²SCAN+rVV10, r²SCAN, PBEsol and LDA another form lies lower. Its own record lists a doubt.", "r²SCAN+rVV10": 0.675, "r²SCAN": 0.747, "PBEsol": 0.444, "LDA": 0.421}, {"member": "Sn₂SeTe (Sn and Se above, Sn and Te below)", "note": "In PBEsol and LDA its energies are single points with 20×20 k-points, which is finer than in most cases.", "r²SCAN+rVV10": 0.346, "r²SCAN": 0.409, "PBEsol": 0.182, "LDA": 0.171}], "agreement": {"margin": 0.01, "all methods": {"on_each_member's_sign": {"agree": 3, "disagree": 0}, "on_each_pair's_order": {"agree": 3, "disagree": 0}}, "r²SCAN against r²SCAN+rVV10": {"on_each_member's_sign": {"agree": 3, "disagree": 0}, "on_each_pair's_order": {"agree": 3, "disagree": 0}, "mean_difference": 0.0723, "mean_absolute_difference_as_percent_of_the_mean_size": 14.2, "mean_absolute_difference_in_changes_between_members_as_percent_of_their_mean_size": 5.8}, "PBEsol against r²SCAN+rVV10": {"on_each_member's_sign": {"agree": 3, "disagree": 0}, "on_each_pair's_order": {"agree": 3, "disagree": 0}, "mean_difference": -0.182, "mean_absolute_difference_as_percent_of_the_mean_size": 35.6, "mean_absolute_difference_in_changes_between_members_as_percent_of_their_mean_size": 24.6}, "LDA against r²SCAN+rVV10": {"on_each_member's_sign": {"agree": 3, "disagree": 0}, "on_each_pair's_order": {"agree": 3, "disagree": 0}, "mean_difference": -0.198, "mean_absolute_difference_as_percent_of_the_mean_size": 38.8, "mean_absolute_difference_in_changes_between_members_as_percent_of_their_mean_size": 27.4}}}, {"quantity": "the gap, in eV", "methods_and_checks": ["Plane-wave PAW DFT in VASP, for free-standing layers with static nuclei, each in its method's own structure. Any values in HSE06 or the RPA are instead single points on the r²SCAN+rVV10 structures. Each layer's type of structure is assumed, and it may never have been made in that form. The layer has two puckered planes, in a rectangular cell of 4 atoms. Its polar shift is the metals' along x (armchair), against the chalcogens that they face across the layer. The barrier is the top of the path over the polar form, with that form's lattice held. A free lattice could instead turn its polar axis by way of the form with the shift along the diagonal, which lies far lower. Polarisations, energies and gaps weren't checked against measurements. r²SCAN+rVV10's polar displacements are 21% off those measured in bulk crystals."], "members": [{"member": "SnGeSeTe (Ge and Se above, Sn and Te below)", "note": "In r²SCAN+rVV10, r²SCAN, PBEsol and LDA another form lies lower. Its own record lists a doubt.", "r²SCAN+rVV10": 0.99, "r²SCAN": 1.118, "PBEsol": 0.701, "PBEsol with spin–orbit coupling": 0.62, "LDA": 0.666, "HSE06": 1.158}, {"member": "SnSiSeTe (Si and Se above, Sn and Te below)", "note": "In r²SCAN+rVV10, r²SCAN, PBEsol and LDA another form lies lower. Its own record lists a doubt.", "r²SCAN+rVV10": 1.026, "r²SCAN": 1.124, "PBEsol": 0.524, "PBEsol with spin–orbit coupling": 0.451, "LDA": 0.512, "HSE06": 1.235}, {"member": "Sn₂SeTe (Sn and Se above, Sn and Te below)", "note": "In PBEsol and LDA its energies are single points with 20×20 k-points, which is finer than in most cases.", "r²SCAN+rVV10": 1.024, "r²SCAN": 1.13, "PBEsol": 0.529, "PBEsol with spin–orbit coupling": 0.426, "LDA": 0.459, "HSE06": 1.208}], "agreement": {"margin": 0.02, "all methods": {"on_each_member's_sign": {"agree": 3, "disagree": 0}, "on_each_pair's_order": {"agree": 0, "disagree": 2, "too_close_to_tell": 1}}, "r²SCAN against r²SCAN+rVV10": {"on_each_member's_sign": {"agree": 3, "disagree": 0}, "on_each_pair's_order": {"agree": 0, "disagree": 0, "too_close_to_tell": 3}, "mean_difference": 0.111, "mean_absolute_difference_as_percent_of_the_mean_size": 10.9, "mean_absolute_difference_in_changes_between_members_as_percent_of_their_mean_size": 83.3}, "PBEsol against r²SCAN+rVV10": {"on_each_member's_sign": {"agree": 3, "disagree": 0}, "on_each_pair's_order": {"agree": 0, "disagree": 2, "too_close_to_tell": 1}, "mean_difference": -0.429, "mean_absolute_difference_as_percent_of_the_mean_size": 42.3, "mean_absolute_difference_in_changes_between_members_as_percent_of_their_mean_size": 591.7}, "PBEsol with spin–orbit coupling against r²SCAN+rVV10": {"on_each_member's_sign": {"agree": 3, "disagree": 0}, "on_each_pair's_order": {"agree": 0, "disagree": 2, "too_close_to_tell": 1}, "mean_difference": -0.514, "mean_absolute_difference_as_percent_of_the_mean_size": 50.8, "mean_absolute_difference_in_changes_between_members_as_percent_of_their_mean_size": 633.3}, "LDA against r²SCAN+rVV10": {"on_each_member's_sign": {"agree": 3, "disagree": 0}, "on_each_pair's_order": {"agree": 0, "disagree": 2, "too_close_to_tell": 1}, "mean_difference": -0.468, "mean_absolute_difference_as_percent_of_the_mean_size": 46.2, "mean_absolute_difference_in_changes_between_members_as_percent_of_their_mean_size": 669.4}, "HSE06 against r²SCAN+rVV10": {"on_each_member's_sign": {"agree": 3, "disagree": 0}, "on_each_pair's_order": {"agree": 2, "disagree": 0, "too_close_to_tell": 1}, "mean_difference": 0.187, "mean_absolute_difference_as_percent_of_the_mean_size": 18.5, "mean_absolute_difference_in_changes_between_members_as_percent_of_their_mean_size": 113.9}}}]}